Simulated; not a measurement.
{"formula": "Mg3InSe4", "space_group": "P-43m", "property": "Bader charges", "method": {"name": "r²SCAN+rVV10, with Bader's analysis of the density", "program": "our DFT code", "known_error": "In our tests on over 100 crystals, our DFT code's and VASP's mean charges of an element differed by 0.01 e in the median, and by about 0.3 e at most, in perchlorates, where our DFT code's match a calculation with all the electrons."}, "notes": ["A Bader charge is not an oxidation state: in a salt it's usually smaller, and in an alloy it also counts how the atoms share the space.", "Our own script averages the atoms' charges, and gives any maximum of the density on a bond between two like atoms of a non-metal or metalloid to those atoms.", "Electrons between the atoms, as in an electride, count as an atom's unless the density has a maximum there."], "values": {"mean_charges_e": {"Mg": 1.65, "In": 0.83, "Se": -1.44}, "mean_basin_volumes_Å3": {"Mg": 7.0, "In": 26.6, "Se": 43.9}}, "structure": {"cell": {"a": 6.064}, "sites": [["Mg", "3c", 0, 0.5, 0.5], ["In", "1a", 0, 0, 0], ["Se", "4e", 0.2634, 0.2634, 0.2634]], "relaxed_in": "r²SCAN+rVV10", "starting_structure": "a calculated one from the Alexandria database"}, "ground_state": {"method": "r²SCAN+rVV10", "program": "our DFT code", "energy_above_hull_meV_per_atom": 148, "magnetic_order": "none"}, "run_times": {"this_property": ["Our DFT code, r²SCAN+rVV10 single point with Bader charges (8 atoms, 500 k-points): 36 s on 4 vCPUs (Intel Xeon)."]}}